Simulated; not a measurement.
{"formula": "CeMo3(BO3)4", "space_group": "R32", "property": "electric field gradients and quadrupole couplings", "method": {"name": "r²SCAN+U (U = 1 eV on Ce and 2.7 eV on Mo)", "program": "dft", "known_error": "In our tests on 74 crystals, none a known magnet or with a U, 83 quadrupole couplings lay typically 10% from the measured ones, but small ones can be far off, and in four salts with nearly degenerate d orbitals Fe's Mössbauer splittings were mostly 1.6 to 3 times too large."}, "notes": ["The gradients are for atoms at rest. Vzz is the tensor's principal value of largest size. A coupling is the size of eQVzz/h, for the isotope's tabulated quadrupole moment Q (Stone, IAEA, INDC(NDS)-0833, 2021). A site's number counts its element's sites in the structure's order.", "Spin–orbit coupling is left out, which can move the gradients at and beside Ce. In our tests it moved some heavy elements' by next to nothing, and Bi's in Bi₂Se₃ by over half.", "The gradients are those of the magnetic state, whose order, uneven filling of the orbitals or slight distortion can give a site a gradient or an asymmetry that the structure's symmetry forbids. Where it makes a site's atoms differ, the largest is given. An NQR line leaves out the hyperfine field of that order, which would split it.", "The remaining notes are on the crystal's structure and ground state.", "The gap in r²SCAN+U may be too narrow, but a U on Mo or W can also open a gap in a crystal that is really a metal.", "r²SCAN+U can choose the wrong magnetic order, or give one to a crystal that really has none."], "caution": "Some of these results are doubtful; see the notes after them.", "values": {"sites": {"Ce": {"Vzz_1e21_V_per_m2": null}, "Mo": {"Vzz_1e21_V_per_m2": -2.1, "asymmetry": 0.26, "isotope": "95Mo", "quadrupole_coupling_size_MHz": 1.12, "highest_NQR_line_MHz": 0.331}, "B1": {"Vzz_1e21_V_per_m2": 2.81, "asymmetry": 0.0, "Vzz_axis": "along c", "isotope": "11B", "quadrupole_coupling_size_MHz": 2.76, "highest_NQR_line_MHz": 1.38}, "B2": {"Vzz_1e21_V_per_m2": 2.75, "asymmetry": 0.13, "Vzz_axis": "at 88° to its shortest bond (to O)", "isotope": "11B", "quadrupole_coupling_size_MHz": 2.7, "highest_NQR_line_MHz": 1.35}, "O1": {"Vzz_1e21_V_per_m2": -6.37, "asymmetry": 0.7, "isotope": "17O", "quadrupole_coupling_size_MHz": 3.94, "highest_NQR_line_MHz": 1.1}, "O2": {"Vzz_1e21_V_per_m2": -8.38, "asymmetry": 0.49, "isotope": "17O", "quadrupole_coupling_size_MHz": 5.19, "highest_NQR_line_MHz": 1.49}, "O3": {"Vzz_1e21_V_per_m2": -6.25, "asymmetry": 0.88, "isotope": "17O", "quadrupole_coupling_size_MHz": 3.87, "highest_NQR_line_MHz": 1.04}}}, "structure": {"cell": {"a": 9.854, "c": 8.031}, "sites": [["Ce", "3a", 0, 0, 0], ["Mo", "9d", 0.5525, 0, 0], ["B", "3b", 0, 0, 0.5], ["B", "9e", 0.4448, 0, 0.5], ["O", "9e", 0.5853, 0, 0.5], ["O", "9e", 0.8606, 0, 0.5], ["O", "18f", 0.0229, 0.2141, 0.177]], "relaxed_in": "r²SCAN+U (U = 1 eV on Ce and 2.7 eV on Mo)", "starting_structure": "a calculated one from the Alexandria database"}, "ground_state": {"method": "r²SCAN+U", "program": "dft", "energy_above_hull_meV_per_atom": 27, "magnetic_order": "antiferromagnetic"}, "notes_on_the_results": {"notes": ["In 10²¹ V/m², Vzz comes out as −3.73 (asymmetry 0.05) at Ce. That isn't given as a value, since the f shell may be partly filled, and this calculation can't be relied on for which of its orbitals are filled.", "By Löwdin's projections, B1's p orbital along the axis of Vzz holds 0.51 electrons, and the two across it 0.63 each on average; B2's p orbital along the axis of Vzz holds 0.51 electrons, and the two across it 0.64 each on average. These counts move charge from anions to cations, so they compare only between sites with like neighbours, and to about 0.03 electron. In our tests an imbalance of under 0.2 electron followed the gradient poorly.", "Where the asymmetry is near 1, Vzz's sign and axis say little.", "The remaining notes are on the crystal's structure and ground state.", "The electrons with a U may settle in several states, and this is the lowest that a search found in this cell.", "A U works against bonds between atoms of Mo or W, and favours moments in their place. In this crystal, atoms of Mo or W have moments, and their polyhedra share edges or faces. Not all such neighbours really bond. But if these do, their moments, their couplings and the gap may be false, and a form with shorter bonds may be more stable. An oxide may also seem much more stable than it is: of 36 with such moments, the U lowered the energy above the hull in 28, and by over 100 meV per atom in 11."]}, "run_times": {"this_property": ["r²SCAN+U single point with electric field gradients (40 atoms, 96 k-points, spin-polarised): 84 s on 16 vCPUs (Intel Xeon).", "r²SCAN+U single point (40 atoms, 96 k-points, spin-polarised): 4.2 min on 16 vCPUs (Intel Xeon).", "Together these used 89 vCPU-minutes."]}}